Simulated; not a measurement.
{"formula": "SrAg2SiS4", "space_group": "I222", "property": "spin–orbit splittings at the band edges", "method": {"name": "r²SCAN with spin–orbit coupling", "program": "dft", "known_error": "In our tests on 11 semiconductors with no atom heavier than tellurium, r²SCAN's split-off energies were typically 5% under the measured ones (in Carrier and Wei, arXiv:cond-mat/0403409), while its gaps are usually too narrow, and its spin splittings have had only one test against measurement (Sakano et al., arXiv:1205.3005)."}, "notes": ["The bands, and so the gap, were made self-consistent with spin–orbit coupling, with no atom moved.", "Coordinates of k are in the reciprocal axes of the conventional cell.", "The remaining notes are on the crystal's structure and ground state.", "r²SCAN puts Cu's and Ag's filled d levels too high, so such a compound's gap is typically 0.6 to 1.1 eV too narrow, and can close."], "structure": {"cell": {"a": 6.747, "b": 6.841, "c": 7.626}, "sites": [["Ag", "4i", 0, 0, 0.2966], ["Sr", "2b", 0.5, 0, 0], ["Si", "2d", 0, 0.5, 0], ["S", "8k", 0.1827, 0.3164, 0.8422]], "relaxed_in": "r²SCAN", "starting_structure": "a calculated one, made by putting other elements into a structure from the Materials Project or the Crystallography Open Database and relaxing it with the learned potential PET-OMat"}, "values": {"r²SCAN_gap_without_the_coupling_eV": 1.15, "r²SCAN_gap_with_the_coupling_eV": 1.15, "valence_top_at": "zone-boundary point k = (0, 0, 1)", "conduction_bottom_at": "Γ", "valence_spin_splitting_meV": 0, "valence_spin_splitting_coefficient_α_eV_Å": "under 0.05", "conduction_spin_splitting_meV": 0, "conduction_spin_splitting_coefficient_α_eV_Å": "under 0.05"}, "measured": ["Measured on Ag2SrSiS4 (tetragonal Ag2BaGeS4 type, I-42m): band gap 2.08 eV (powder, diffuse reflectance)."], "ground_state": {"method": "r²SCAN", "program": "dft", "energy_above_hull_meV_per_atom": 0, "magnetic_order": "none"}, "notes_on_the_results": {"notes": ["Without the coupling, neither edge is a threefold level that lies clear of the other bands, so no split-off energy is given.", "Spins at the valence edge: the band's two branches lie within 1 meV of each other. Near the zone-boundary point k = (0, 0, 1) they have no splitting that is linear in k, or one with a coefficient under 0.05 eV Å. The fit gives about 0.047, which is too small to be resolved here.", "Spins at the conduction edge: the band's two branches lie within 1 meV of each other. Near Γ they have no splitting that is linear in k, or one with a coefficient under 0.05 eV Å. The fit gives about 0.025, which is too small to be resolved here."]}, "run_times": {"this_property": ["r²SCAN+SOC single point with band energies (8 atoms, 4×4×4 k-mesh, with a search for the band edges over many further k-points): 21 s on 16 vCPUs (AMD EPYC)."]}}